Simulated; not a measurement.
{"formula": "KTlGeSe3", "space_group": "C2/m", "property": "electric field gradients and quadrupole couplings", "method": {"name": "r²SCAN+rVV10", "program": "dft", "known_error": "In our tests on 74 crystals, 83 quadrupole couplings of various elements lay typically 10% from the measured ones, and within 25% four times in five, though small ones can be far off."}, "notes": ["The gradients are for atoms at rest. Vzz is the tensor's principal value of largest size. A coupling is the size of eQVzz/h, for the isotope's tabulated quadrupole moment Q (Stone, IAEA, INDC(NDS)-0833, 2021). A site's number counts its element's sites in the structure's order.", "Spin–orbit coupling is left out, which can move the gradients at and beside Tl. In our tests it moved some heavy elements' by next to nothing, and Bi's in Bi₂Se₃ by over half.", "We haven't compared a gradient at Tl with measurement, so the known error doesn't cover it.", "The remaining notes are on the crystal's structure and ground state.", "The gap in r²SCAN+rVV10 is typically 20 to 30% too narrow, by our tests."], "caution": "Some of these results are doubtful; see the notes after them.", "structure": {"cell": {"a": 13.026, "b": 6.879, "c": 9.57, "beta": 122.76}, "sites": [["K", "4i", 0.2008, 0, 0.8309], ["Tl", "4i", 0.3956, 0, 0.6072], ["Ge", "4i", 0.117, 0, 0.1906], ["Se", "4g", 0, 0.2596, 0], ["Se", "4i", 0.1038, 0, 0.4214], ["Se", "4i", 0.3125, 0, 0.2403]], "relaxed_in": "r²SCAN+rVV10", "starting_structure": "a calculated one from the Open Quantum Materials Database"}, "values": {"sites": {"K": {"Vzz_1e21_V_per_m2": 1.36, "asymmetry": 0.39, "Vzz_axis": "at 56° to its shortest bond (to Se)", "isotope": "39K", "quadrupole_coupling_size_MHz": 1.98, "highest_NQR_line_MHz": 1.02}, "Tl": {"Vzz_1e21_V_per_m2": -9.22, "asymmetry": 0.32}, "Ge": {"Vzz_1e21_V_per_m2": -5.71, "asymmetry": 0.96, "isotope": "73Ge", "quadrupole_coupling_size_MHz": 27.1, "highest_NQR_line_MHz": 4.15}, "Se1": {"Vzz_1e21_V_per_m2": -33.0, "asymmetry": 0.49}, "Se2": {"Vzz_1e21_V_per_m2": 33.5, "asymmetry": 0.08}, "Se3": {"Vzz_1e21_V_per_m2": 35.5, "asymmetry": 0.26}}}, "ground_state": {"method": "r²SCAN+rVV10", "program": "dft", "energy_above_hull_meV_per_atom": 0, "magnetic_order": "none"}, "notes_on_the_results": {"notes": ["Where the asymmetry is near 1, Vzz's sign and axis say little.", "The remaining notes are on the crystal's structure and ground state.", "The crystal's relaxation began in space group P-1 with 12 atoms in the primitive cell, and ended within 0.03 Å of the higher symmetry of space group C2/m."]}, "run_times": {"this_property": ["r²SCAN+rVV10 single point with electric field gradients (12 atoms, 120 k-points): 29 s on 16 vCPUs (Intel Xeon)."]}}